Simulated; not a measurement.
{"formula": "Ba4LaIn5", "space_group": "P4/mmm", "property": "Bader charges", "method": {"name": "r²SCAN, with Bader's analysis of the density", "program": "our DFT code", "known_error": "In our tests on over 100 crystals, our DFT code's and VASP's mean charges of an element differed by 0.01 e in the median, and by about 0.3 e at most, in perchlorates, where our DFT code's match a calculation with all the electrons."}, "notes": ["Sites are numbered by element in the order of the structure's list, and are given only where an element's atoms differ by 0.05 e or more.", "A Bader charge is not an oxidation state: in a salt it's usually smaller, and in an alloy it also counts how the atoms share the space.", "Our own script averages the atoms' charges, and gives any maximum of the density on a bond between two like atoms of a non-metal or metalloid to those atoms.", "Electrons between the atoms, as in an electride, count as an atom's unless the density has a maximum there."], "caution": "The crystal's structure or ground state is in some doubt; see the notes after the results.", "structure": {"cell": {"a": 4.201, "c": 21.099}, "sites": [["Ba", "2g", 0, 0, 0.1899], ["Ba", "2g", 0, 0, 0.3975], ["La", "1a", 0, 0, 0], ["In", "1d", 0.5, 0.5, 0.5], ["In", "2h", 0.5, 0.5, 0.0807], ["In", "2h", 0.5, 0.5, 0.296]], "relaxed_in": "r²SCAN", "starting_structure": "a calculated one from the Alexandria database"}, "values": {"mean_charges_e": {"Ba": 1.13, "La": 1.22, "In": -1.14}, "charges_of_unlike_sites_e": {"In1": -1.09, "In2": -1.16, "In3": -1.16}, "mean_basin_volumes_Å3": {"Ba": 31.2, "La": 27.2, "In": 44.1}}, "ground_state": {"method": "r²SCAN", "program": "our DFT code", "energy_above_hull_meV_per_atom": 53, "magnetic_order": "antiferromagnetic"}, "notes_on_the_results": {"notes": ["The remaining notes are on the crystal's structure and ground state.", "Only some starts reach its moments, and DFT often gives such a metal moments that the real one lacks, so this one's may not be real."]}, "run_times": {"this_property": ["Our DFT code, r²SCAN single point with Bader charges, 2 runs (20 atoms, 144 k-points, spin-polarised): 1.7 to 2.5 min each on 16 vCPUs (AMD EPYC)."]}}